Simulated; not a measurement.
{"material": "amorphous Zn₆₅Sn₃₅ oxide", "nominal_atomic_percent": {"O": 57.45, "Sn": 14.89, "Zn": 27.66}, "how_its_cells_were_made": "The learned potential PET-MAD-S 1.6 cooled 6 melts of about 101 atoms (starting temperature 3300 to 3800 K) at 72 to 230 K/ps, with its pressure corrected to DFT's, to 45% of their starting temperature, and then to 300 K in a few ps. VASP, in r²SCAN+rVV10 without spin, then relaxed each glass's atoms and volume at 0 K. Springs kept the hot anions from pairing. So fast a quench leaves more disorder than a real glass has, and the composition may really crystallise or unmix.", "cell": "Number 1 of 6. One cell's values scatter about the glass's.", "atoms_in_the_cell": {"O": 58, "Sn": 15, "Zn": 28}, "structure": {"method": "A learned potential's quench, last relaxed in r²SCAN+rVV10 by our DFT code.", "cubic_cell_side_angstrom": 10.769, "positions_angstrom": {"O": [[6.55, 0.17, 3.56], [0.7, 5.93, 0.72], [2.02, 7.18, 5.87], [2.04, 5.5, 3.59], [10.38, 0.43, 6.93], [0.65, 3.35, 8.1], [4.56, 4.77, 3.92], [8.85, 2.38, 9.14], [1.28, 0.63, 1.31], [0.61, 2.15, 5.21], [8.77, 1.76, 1.37], [5.73, 6.27, 10.75], [7.48, 5.96, 2.28], [3.88, 4.29, 9.31], [2.65, 4.21, 5.93], [10.46, 5.21, 5.5], [7.13, 7.89, 7.39], [8.55, 2.63, 6.26], [6.38, 3.02, 2.8], [6.34, 8.99, 10.32], [5.58, 2.22, 6.3], [1.67, 10.08, 3.83], [9.23, 5.53, 8.34], [3.68, 2.14, 3.83], [1.1, 0.81, 9.07], [7.36, 8.21, 4.44], [3.82, 2.4, 1.23], [8.38, 7.24, 10.25], [7.35, 5.21, 5.41], [1.08, 5.88, 8.78], [9.35, 3.92, 3.02], [9.01, 10.14, 8.86], [8.24, 8.88, 1.85], [4.23, 10.37, 2.81], [3.24, 10.16, 0.05], [4.26, 6.57, 7.24], [4.06, 1.5, 9.44], [4.64, 9.44, 8.29], [0.26, 8.31, 9.8], [4.95, 9.82, 5.59], [6.72, 0.84, 8.9], [6.02, 0.7, 0.76], [5.4, 7.94, 2.12], [1.2, 3.17, 2.72], [9.38, 4.46, 0.19], [10.02, 8.36, 6.64], [4.89, 7.27, 4.73], [3.33, 5.15, 1.19], [2.79, 1.09, 6.37], [1.43, 3.23, 10.7], [9.7, 0.35, 3.49], [1.97, 9.15, 7.95], [6.79, 3.48, 10.74], [10.51, 7.64, 3.56], [6.55, 4.85, 8.1], [2.37, 8.05, 1.53], [3.27, 6.92, 9.83], [7.9, 10.76, 6.11]], "Sn": [[6.98, 7.62, 0.88], [5.21, 10.57, 9.82], [8.38, 1.01, 7.76], [1.11, 1.73, 7.19], [0.01, 9.53, 8.15], [3.18, 3.84, 2.69], [5.24, 1.4, 2.49], [5.57, 9.03, 3.82], [10.15, 6.45, 9.97], [3.4, 5.95, 5.16], [2.39, 1.38, 10.54], [2.27, 5.07, 10.25], [7.84, 3.82, 1.7], [2.51, 9.94, 2.01], [5.03, 5.89, 8.95]], "Zn": [[7.81, 6.14, 7.1], [8.62, 7.45, 3.18], [6.21, 5.87, 3.91], [3.92, 2.82, 5.81], [4.97, 3.01, 10.37], [8.1, 0.01, 2.28], [7.74, 8.72, 9.03], [6.72, 3.65, 6.42], [3.46, 10.23, 7.07], [7.61, 1.52, 10.57], [8.92, 4.2, 4.88], [0.06, 4.93, 7.33], [4.08, 6.95, 1.09], [9.47, 1.28, 5.14], [0.17, 7.12, 5.45], [8.23, 8.86, 6.03], [0.01, 4.33, 1.69], [6.15, 0.61, 5.55], [1.21, 6.84, 2.47], [2.37, 7.2, 7.77], [10.52, 2.92, 9.79], [10.61, 9.52, 3.75], [5.32, 8.24, 6.78], [7.99, 4.22, 9.32], [1.02, 4.01, 4.67], [2.12, 1.07, 4.43], [10.59, 1.64, 2.25], [2.24, 8.62, 10.02]]}}, "density": {"method": "The volume that VASP's r²SCAN+rVV10 gave after the learned potential's quench.", "known_error": "It was 4% from the measured density (root mean square) in 45 oxide glasses and dense films.", "g_per_cm3": 6.04}, "thermal_conductivity": {"method": "Calculated by the harmonic theory of Allen and Feldman, in r²SCAN+rVV10 without spin, by our plane-wave PAW DFT code. That relaxed the cell's atoms again at its volume, to 0.003 eV/Å, and found its force constants by perturbation theory, at 500 eV and Γ. They were interpolated to 4×4×4 wavevectors, with the long-ranged forces of the Born charges. A mode's diffusivity sums its couplings to the others by the heat flux, and we gave that sum's delta function a Gaussian's standard deviation of 0.98 meV, which is four spacings of the lower half of the modes. The modes have Bose–Einstein statistics, and the structure is frozen at every temperature. Anharmonicity, the long free paths of sound waves, any electrons' heat and a film's interfaces are left out.", "known_error": "It usually reads low, and it failed its check on films. For about 55 bulk oxide glasses at room temperature, it gave a median 0.8 of the measured value, and 0.65 to 1.1 for eight in ten. About a quarter of those were measured as diffusivities, which we multiplied by our own heat capacities. For 19 oxide and nitride films the median was 0.8 too, but that range was 0.5 to 1.6, and it predicted the changes between one laboratory's films no better than assuming none. In–Zn and In–Ga–Zn oxides read 0.45 to 0.75, and no oxide of Hf or Zr could be checked. Other temperatures are nearly unchecked, and the cold values can be much lower still, as Si₃N₄'s was at 100 K.", "at_300_k_w_per_m_k": 0.802, "along_x_y_and_z_at_300_k_w_per_m_k": [0.846, 0.778, 0.78], "by_temperature_w_per_m_k": {"100 K": 0.464, "150 K": 0.602, "200 K": 0.695, "250 K": 0.758, "300 K": 0.802, "400 K": 0.854, "500 K": 0.882, "600 K": 0.898}}, "dielectric_response": {"method": "Perturbation theory in r²SCAN+rVV10 by our DFT code, on a shifted 2×2×2 mesh, with the ions' part from the harmonic modes at Γ. One soft mode can dominate that part in a cell.", "known_error": "These weren't themselves checked against measurements. In 356 oxide cells both constants were a median 2% above those of a method in VASP, whose static constant erred by about 25% against measured oxides. That one was 1.6 to 1.8 times too high for five of nine films with much La or Zr, and only 0.4 to 0.6 of the four highest measured constants, those of Nb₂O₅, SrTa₂O₆, LaLuO₃ and a bismuth borate.", "electronic_dielectric_constant": 4.25, "static_dielectric_constant": 15.4, "mean_born_charges_e": {"O": -2.06, "Sn": 3.98, "Zn": 2.14}}, "notes_on_the_results": {"remarks": ["1 of the 6 melts showed Bragg peaks at first, and ended amorphous only when cooled again, faster."]}, "run_times": ["r²SCAN+rVV10 relaxation, perturbation theory with a field and Allen–Feldman sums in our DFT code (101 atoms): 684 s on 16 vCPUs (AMD EPYC)."]}